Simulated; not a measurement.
{"formula": "Yb4Rh7Ge6", "space_group": "Im-3m", "property": "magnetic moments under pressure", "method": {"name": "r²SCAN, from cells of slightly less and more volume with the shape and atoms relaxed, at 0 K", "program": "dft", "known_error": "In our tests of r²SCAN on three strongly magnetic metals, the net moment's fall with pressure was within 12% of the measured one in two of them, but three times too small in YFe₂, and in 29 crystals whose d ln m/d ln V was 1 or more, another meta-GGA found no magnetic order in half, and typically differed by a factor of two in the rest."}, "notes": ["The values leave out spin–orbit coupling.", "The remaining notes are on the crystal's structure and ground state.", "r²SCAN binds trivalent Yb too weakly, by about 0.6 eV for each Yb atom beyond its usual error, and divalent YbCl₂ by 0.4, in our tests against measurement. It also puts Yb's filled 4f levels too high, which narrows the gap of a compound of divalent Yb or closes it.", "r²SCAN can give a metal moments that are too large, or that the real one lacks, and can choose the wrong order."], "caution": "Some of these results are doubtful; see the notes after them.", "structure": {"cell": {"a": 8.325}, "sites": [["Yb", "8c", 0.25, 0.25, 0.25], ["Rh", "2a", 0, 0, 0], ["Rh", "12d", 0.25, 0, 0.5], ["Ge", "12e", 0.3232, 0, 0]], "relaxed_in": "r²SCAN", "starting_structure": "a measured one from the Crystallography Open Database"}, "values": {"log_moment_slope_with_log_volume": null, "hydrostatic_bulk_modulus_GPa": null}, "ground_state": {"method": "r²SCAN", "program": "dft", "energy_above_hull_meV_per_atom": 12, "magnetic_order": "ferrimagnetic"}, "notes_on_the_results": {"notes": ["The moments end in another state, even with no strain, so the numbers that follow may be far off, and don't count as results. With 2% less and more volume (steps of 0.02 in ln V), and the shape and atoms relaxed, in the same magnetic order, the pressure changes by +2.82 and −2.44 GPa, which is a bulk modulus of 132 GPa. The integral of the spin density's size, which is 0.11 μB per atom, changes by +5.31% when squeezed and by +2.77% when stretched, but some spins turn over, so no slope is given.", "Its elastic constants didn't settle whether the structure is mechanically stable, and these results are for it with its symmetry kept.", "The remaining notes are on the crystal's structure and ground state.", "Spin–orbit coupling takes the ground state's density of states at the Fermi level from 1.19 to 1.48 per eV per atom. So large a change may come from a sharp peak, and is then unreliable.", "Spin–orbit coupling takes the ground state's largest spin moment from 0.44 to 0.30 μB."]}, "run_times": {"this_property": ["r²SCAN relaxation in a fixed cell, with its SCF unconverged, 6 runs (17 atoms, 7×7×7 k-mesh, spin-polarised): 3.1 to 3.9 min each on 16 vCPUs (AMD EPYC), summing to 21 min.", "r²SCAN relaxation in a fixed cell, 7 runs (17 atoms, 7×7×7 k-mesh, spin-polarised): from 5.9 min (3 steps) to 34 min (2 steps) on 16 vCPUs (AMD EPYC), summing to 3.1 h.", "Together these used 55 vCPU-hours."]}}